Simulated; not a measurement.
{"film": "amorphous InGaZnO₄ (cooled at 3 K/ps)", "atoms_in_a_cell": {"In": 24, "Ga": 24, "Zn": 24, "O": 96}, "method": "Plane-wave PAW calculations in our DFT code, on periodic amorphous cells of about 72 metal atoms, which a learned potential quenched and r²SCAN relaxed. The other methods are single points there, and the nuclei are at rest. DD-PBE0 has 1/ε∞ of exact exchange, and HISS is a double range-separated hybrid. DD-RSH-CAM has Thomas and Fermi's range here, counting the d shells, which isn't fitted to ε(q) as the published method's is. In the gaps that share is 0.275 and that range 1.29 Å⁻¹, while for ε∞ DD-PBE0's share is 1.11 over r²SCAN's ε∞ of the cell. The structures are from the one k-point (¼, ¼, ¼), and the levels and masses from a 2×2×2 mesh that includes Γ. Permittivities are by perturbation theory, with the field on a shifted 2×2×2 mesh. The middle of the smooth cutoff is at 540 eV, or 510 in the hybrids and 570 in TASK, and the ageing's trials were at 330.", "film's_making": "The film is modelled by 8 cubic, periodic and stoichiometric cells of 168 atoms, with no surface and no hydrogen of their own. A learned potential cooled each from a melt, at 3 K/ps from 1,900 to 700 K, at no pressure. r²SCAN relaxed the cells to zero pressure, though a cube keeps a shear stress of about 1 GPa, and aged them: it put a vacancy (neutral, and +2) or a proton at each O, or a hydride beside each metal atom, relaxed, undid that and relaxed again, and kept any form that was over 0.04 eV lower with no O–O or metal–metal bond. A wider search can still find lower ones. A sputtered or ALD film isn't made so, and its structure may differ.", "definitions": "The gap is from the highest filled level to the lowest empty one. The former is a localised tail state, so it isn't a Tauc gap. An edge's zero is the electrostatic potential within 0.5 Å of the O nuclei, less the free atom's, as a mean. It depends on the PAW datasets, so only changes between films in one method mean anything. Those aren't band offsets, since the zero moves with O's neighbours, as a core level does. The mass is the mean of three at the conduction band's minimum, with no carriers. The ions' part is harmonic and at fixed strain, and one soft mode can raise it greatly, so a film's is its cells' median. A metal atom is bonded to each O within 2.65 Å for In, 2.4 for Ga and 2.5 for Zn. The number of atoms that a state is spread over is the inverse of the sum of their shares' squares. Bragg strength is the mean of the three largest |⟨exp(ik·r)⟩|², and crystal-like atoms are counted by Steinhardt's q₆, each for the more ordered of the cations and the anions. A cell that passed 0.35 or 25% was dropped.", "known_errors": "In one cell of InGaZnO₄, Γ alone gave gaps within 0.05 eV (1.1%) of this mesh's in r²SCAN, TASK, HSE06, PBE0, DD-RSH-CAM and G₀W₀, and finer meshes raised r²SCAN's ε∞ by 0.4%. G₀W₀'s gap there, at Γ, was 21% wider from HSE06 than from r²SCAN. Before any ageing, eight cells of InGaZnO₄ that were three times as large had mean gaps at Γ 11 ± 4% narrower in r²SCAN and 7 ± 2% in HSE06 than eight of this size (with standard errors). So the gap isn't converged in size, probably since a larger cell holds a deeper tail state. In r²SCAN those cells were 1.3 ± 0.8% denser, and their mean bonds 0.1 to 0.2% longer. For ten cells drawn at random across the films, r²SCAN in VASP (at 600 eV, with its own PAW datasets) gave gaps at Γ 1.2 to 2.7% narrower than our DFT code's, and pressures of 0.8 to 1.1 GPa, which our DFT code's stiffnesses turn into 0.8 to 1.2% more volume. With harder datasets, at 750 eV and Γ alone, one of them had −0.6 GPa.", "lab_check": "Against measured films, r²SCAN's densities of InGaZnO₄, In₂O₃ and Ga₂O₃ were 2.3% off and the peaks of six bond lengths 0.9% (root mean squares), within our bars of 5 and 2%. Ten measured gaps, of eight compositions from In:Ga:Zn 1:0:1 to Ga₂O₃, were compared with the nearest of ours. On average HSE06's were 21% too narrow, which misses our bar of 15%, r²SCAN's 56%, TASK's 25% and those of G₀W₀ on r²SCAN 6%, while HISS's were 8% too wide, DD-PBE0's 9% and DD-RSH-CAM's 34%. A measured gap is an extrapolated onset, which leaves out the tail states that set these. HSE06's changes with composition were off by 18% of the measured changes (0.14 eV), within our bar of 50%. With no bar set, for InGaZnO₄ and Ga₂O₃ the root of DD-PBE0's ε∞ was 3 to 5% under the refractive index at 620 to 980 nm, and that ε∞ with the ions' part was 1 and 10% over the static permittivity. The masses and edges weren't checked.", "cell": 6, "structure_in_r²SCAN": {"cube's_side_Å": 12.899, "positions_Å": ["In 1.765 6.208 1.799", "In 6.712 7.815 11.812", "In 12.068 5.234 11.847", "In 3.227 0.749 10.862", "In 7.976 5.520 3.774", "In 5.171 11.429 12.385", "In 4.184 5.653 3.870", "In 12.877 3.291 1.444", "In 0.354 6.590 5.952", "In 4.386 8.377 1.155", "In 9.764 4.356 1.358", "In 1.868 10.352 10.876", "In 6.767 5.518 9.120", "In 0.813 11.822 8.037", "In 8.524 8.303 8.883", "In 7.034 2.741 12.088", "In 0.960 4.359 8.561", "In 6.294 10.798 6.892", "In 10.593 1.841 11.695", "In 0.162 10.500 4.607", "In 8.421 0.195 1.330", "In 9.705 11.237 4.041", "In 2.618 9.363 6.832", "In 3.731 6.014 7.196", "Ga 2.004 8.172 3.988", "Ga 11.687 3.603 6.228", "Ga 6.731 10.613 9.717", "Ga 0.040 0.028 11.578", "Ga 3.882 1.996 4.123", "Ga 4.209 8.202 9.629", "Ga 1.088 0.753 3.690", "Ga 8.411 0.533 6.148", "Ga 3.971 11.357 8.824", "Ga 1.974 3.775 11.572", "Ga 3.068 1.558 7.395", "Ga 12.151 8.645 11.987", "Ga 1.986 7.079 11.735", "Ga 8.505 2.499 9.336", "Ga 11.304 10.703 9.772", "Ga 9.141 5.290 11.274", "Ga 5.084 9.420 4.242", "Ga 6.251 5.147 1.042", "Ga 9.635 7.374 0.894", "Ga 5.217 1.087 1.234", "Ga 4.302 3.684 9.249", "Ga 3.747 11.523 2.425", "Ga 11.567 0.188 1.725", "Ga 11.617 0.429 5.883", "Zn 3.360 11.939 5.541", "Zn 6.737 7.429 6.023", "Zn 1.931 3.802 5.375", "Zn 9.828 6.506 6.355", "Zn 11.034 9.407 6.860", "Zn 11.978 5.574 3.679", "Zn 4.723 5.392 11.617", "Zn 10.374 10.198 1.408", "Zn 11.784 1.581 8.898", "Zn 7.568 9.561 1.897", "Zn 10.378 4.600 8.535", "Zn 6.295 12.514 3.963", "Zn 8.665 10.478 11.827", "Zn 2.078 0.902 1.059", "Zn 8.483 0.036 10.674", "Zn 7.174 2.592 3.850", "Zn 8.446 3.393 6.512", "Zn 10.118 2.429 3.720", "Zn 5.575 4.229 6.031", "Zn 3.542 3.512 1.159", "Zn 6.194 1.064 8.545", "Zn 10.005 7.979 4.013", "Zn 11.729 7.229 9.209", "Zn 1.474 9.632 1.196", "O 10.730 5.629 10.113", "O 5.442 9.373 12.504", "O 5.206 3.828 0.228", "O 5.305 12.145 1.570", "O 7.237 4.140 5.217", "O 5.438 6.624 0.211", "O 9.275 9.398 2.971", "O 9.819 11.403 10.525", "O 5.329 6.922 10.293", "O 6.112 5.460 2.823", "O 3.631 11.545 10.774", "O 11.291 11.456 2.535", "O 2.794 5.431 11.933", "O 4.599 11.306 4.084", "O 2.197 10.364 8.760", "O 5.781 12.097 8.701", "O 8.614 3.672 2.945", "O 3.593 0.908 5.731", "O 8.011 6.504 10.567", "O 1.177 9.588 3.073", "O 2.936 4.686 2.484", "O 6.376 9.262 5.511", "O 5.206 6.288 5.589", "O 0.726 6.764 3.520", "O 8.965 3.477 11.060", "O 10.121 1.211 2.176", "O 7.924 1.600 7.612", "O 1.781 2.882 0.291", "O 0.511 4.249 10.614", "O 3.386 7.378 2.852", "O 0.023 4.568 5.335", "O 9.979 12.445 5.816", "O 0.230 5.266 0.791", "O 11.087 9.894 5.043", "O 3.546 7.883 7.951", "O 11.003 8.602 0.524", "O 0.083 11.580 10.261", "O 5.726 4.140 10.454", "O 4.181 10.882 6.977", "O 0.961 8.569 5.698", "O 1.579 11.190 6.090", "O 12.735 12.635 4.566", "O 8.056 8.149 0.523", "O 11.895 10.587 8.038", "O 3.099 2.769 10.527", "O 9.954 1.390 9.634", "O 1.748 0.053 12.237", "O 3.683 1.743 2.007", "O 4.758 0.686 12.306", "O 3.466 8.904 4.937", "O 0.147 7.102 11.436", "O 6.912 1.708 1.097", "O 0.191 1.252 2.066", "O 8.029 12.145 3.172", "O 8.399 4.138 8.476", "O 12.480 1.556 10.695", "O 7.807 9.186 10.617", "O 4.114 3.687 4.892", "O 5.086 9.779 9.383", "O 11.271 6.874 5.014", "O 2.214 12.500 2.734", "O 0.536 9.898 12.430", "O 3.311 10.299 1.151", "O 8.460 7.060 5.053", "O 2.256 7.797 0.521", "O 2.735 8.407 10.738", "O 5.305 4.699 7.854", "O 4.594 2.108 8.300", "O 2.671 0.141 8.634", "O 2.941 4.984 8.906", "O 7.136 1.598 10.232", "O 2.378 5.801 5.658", "O 5.809 9.089 2.593", "O 8.819 1.009 12.343", "O 7.848 4.629 0.231", "O 11.937 3.400 8.084", "O 12.475 0.490 7.487", "O 11.372 8.898 10.328", "O 11.577 0.058 12.796", "O 7.002 11.642 11.235", "O 10.106 4.572 6.503", "O 0.018 6.228 8.017", "O 1.863 2.936 7.203", "O 8.670 10.977 0.750", "O 11.398 2.122 5.236", "O 1.952 2.276 4.086", "O 11.400 3.969 2.797", "O 5.652 1.448 3.684", "O 9.620 6.375 2.458", "O 10.289 7.866 7.794", "O 7.790 10.194 8.203", "O 7.414 6.989 7.782", "O 8.646 1.927 5.002", "O 11.238 3.416 0.021", "O 6.990 12.366 5.798", "O 10.187 5.936 12.706"], "greatest_shear_stress_from_being_held_cubic_GPa": 1.5}, "network_in_r²SCAN": {"percent_of_atoms_by_their_number_of_bonds": {"In": {"5": 54, "6": 42, "7": 4}, "Ga": {"4": 71, "5": 25, "6": 4}, "Zn": {"3": 4, "4": 67, "5": 29}, "O": {"3": 48, "4": 52}}, "bonds'_quartiles_Å": {"In–O": [2.106, 2.158, 2.213], "Ga–O": [1.835, 1.866, 1.914], "Zn–O": [1.948, 2.005, 2.068]}, "percent_of_linked_polyhedra_that_share": {"a corner": 79, "an edge": 21, "a face": 0}, "radius_of_a_cell's_widest_void_to_the_nuclei_Å": 2.5, "Bragg_strength": 0.2, "percent_of_crystal-like_atoms": 3, "mean_Bader_charges_e": {"In": 1.95, "Ga": 1.94, "Zn": 1.32, "O": -1.3}}, "edge_states_in_HSE06": {"highest_filled": {"atoms_that_it_is_spread_over": 11, "percent_on": {"In": 1, "Ga": 1, "Zn": 13, "O": 85}}, "lowest_empty": {"atoms_that_it_is_spread_over": 148, "percent_on": {"In": 22, "Ga": 12, "Zn": 15, "O": 51}}}, "warnings_on_these_values": ["permittivities: soft_polar_mode"], "values": {"gap, in eV": {"r²SCAN": 1.44, "TASK": 2.44, "HSE06": 2.57, "HISS": 3.5, "DD-PBE0": 3.51, "DD-RSH-CAM": 4.32, "G₀W₀ on r²SCAN": 3.06}, "valence edge against a reference at the O atoms, in eV": {"r²SCAN": -10.21, "TASK": -10.71, "HSE06": -11.04, "HISS": -12.06, "DD-PBE0": -11.64, "DD-RSH-CAM": -12.46}, "conduction edge against a reference at the O atoms, in eV": {"r²SCAN": -8.77, "TASK": -8.28, "HSE06": -8.47, "HISS": -8.57, "DD-PBE0": -8.12, "DD-RSH-CAM": -8.14}, "electron's effective mass, in m₀": {"r²SCAN": 0.235, "TASK": 0.29, "HSE06": 0.26}, "optical permittivity ε∞": {"r²SCAN": 4.0, "DD-PBE0": 3.6}, "ions' part of the static permittivity": {"r²SCAN": 8.2}, "density, in g/cm³": {"r²SCAN": 5.83}, "mean In–O bond, in Å": {"r²SCAN": 2.178}, "mean Ga–O bond, in Å": {"r²SCAN": 1.888}, "mean Zn–O bond, in Å": {"r²SCAN": 2.017}, "mean number of bonds of In": {"r²SCAN": 5.5}, "mean number of bonds of Ga": {"r²SCAN": 4.33}, "mean number of bonds of Zn": {"r²SCAN": 4.25}, "mean number of bonds of O": {"r²SCAN": 3.52}}, "ageing_in_r²SCAN": {"trials": 364, "of_which_lowered_the_cell": 1, "lower_forms_taken": 1, "each_cell's_fall_in_energy_eV": [0.17], "like_trials_afterwards_at_random_sites": 24, "falls_of_over_0.04_eV_in_those": []}, "note_on_the_runs": "A run of the ageing, or of its test, holds dozens to hundreds of relaxations, of which only the longest gives the steps and atoms below. A figure in a warning there is one run's.", "run_times": ["anneals by molecular dynamics, and relaxations with a learned potential, and not DFT, 35 runs (168 atoms): 156 to 1,033 s each on one shared H100.", "r²SCAN relaxation of the atoms and the volume, in our DFT code (168 atoms): 13 s on one H200.", "r²SCAN relaxations that age the cell, in our DFT code (167 atoms): 1,084 s on one H200.", "r²SCAN relaxation of the atoms and the volume, in our DFT code (168 atoms): 27 s on 16 vCPUs (AMD EPYC).", "permittivities by perturbation theory, in r²SCAN and then DD-PBE0, in our DFT code (168 atoms): 176 s on one H200.", "single points in r²SCAN, TASK, HSE06, HISS, DD-PBE0, DD-RSH-CAM, with the search for lower states, in our DFT code (168 atoms): 188 s on one H200.", "G₀W₀ on r²SCAN, in our DFT code (168 atoms): 41 s on one H200.", "effective masses by perturbation theory, in r²SCAN, TASK and HSE06, in our DFT code (168 atoms): 21 s on one H200.", "r²SCAN relaxations that test the cell's ageing, in our DFT code (167 atoms): 80 s on one H200."]}